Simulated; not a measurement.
{"formula": "Th2AuSi3", "space_group": "P-6m2", "property": "relaxed structure and formation energy", "method": {"name": "r²SCAN", "program": "our DFT code", "known_error": "On alloys and other crystals with few anions or none in our tests, it missed measured formation enthalpies by 0.05 eV per atom and volumes by 1.5% on average. Its competing phases and elements may have used any of our builds. Put on one zero, their energies agreed within 0.13 meV per atom in nine of ten, but about one magnetic run in fifty ended in another state."}, "notes": ["A learned potential took the relaxation's first steps, and DFT finished it. No distortion of lower symmetry was looked for, except any that an order of spins or orbitals brings, so the crystal may be unstable against one.", "The values with spin–orbit coupling rest on a further run, with no atom moved. All the others leave it out. In our tests on ThN and ThTe, the coupling raised the formation energy by 0.01 eV per atom in our DFT code, but by 0.06 and 0.03 in VASP.", "The hull is built from a list of measured and predicted phases of these elements, in the same method. Most of those were relaxed by a learned potential and then loosely by DFT, which in a few left the potential's cell as it was.", "In our tests the cohesive energies of 22 transition metals missed by 0.4 eV per atom on average, and a compound carries its elements' errors in proportion.", "In our tests the cohesive energies of Th to Cm missed by up to 1 eV per atom.", "The states at the Fermi level are averaged over about 0.1 eV.", "A label such as Si1 counts that element's sites, in the structure's order.", "The formation energy is relative to fcc Th, fcc Au and diamond Si.", "Our list of phases has no other structure of this formula, so none was compared.", "Thorium has no stable isotope, so this crystal is radioactive."], "structure": {"cell": {"a": 4.233, "c": 8.232}, "sites": [["Th", "2g", 0, 0, 0.2622], ["Au", "1c", "1/3", "2/3", 0], ["Si", "1d", "1/3", "2/3", 0.5], ["Si", "1e", "2/3", "1/3", 0], ["Si", "1f", "2/3", "1/3", 0.5]], "relaxed_in": "r²SCAN", "before_relaxation": {"source": "a guess, made by putting other elements into another crystal's structure, and relaxing or resizing it with learned potentials", "space_group": "P-6m2", "cell": {"a": 4.203, "c": 8.244}, "sites": [["Th", "2g", 0, 0, 0.2639], ["Au", "1c", "1/3", "2/3", 0], ["Si", "1d", "1/3", "2/3", 0.5], ["Si", "1e", "2/3", "1/3", 0], ["Si", "1f", "2/3", "1/3", 0.5]]}}, "values": {"formation_energy_eV_per_atom": -0.803, "energy_above_hull_meV_per_atom": 0, "cohesive_energy_eV_per_atom": 5.69, "band_gap_eV": 0.0, "states_at_fermi_level_per_eV_per_atom": 0.36, "unenhanced_sommerfeld_coefficient_mJ_per_K2_per_mol_of_atoms": 0.86, "density_g_per_cm3": 9.69, "volume_Å3_per_atom": 21.3, "magnetic_order": "none", "formation_energy_with_spin_orbit_eV_per_atom": -0.824, "band_gap_with_spin_orbit_eV": 0.0, "states_at_fermi_level_with_spin_orbit_per_eV_per_atom": 0.36, "dimensions_of_bonding": 3, "is_polar": false, "nearest_neighbours_Å": {"Au–Si": 2.44, "Si–Si": 2.44, "Th–Si": 3.13}, "neighbours": {"Th": "9 Si (6 at 3.13 and 3 at 3.26 Å), 3 Au at 3.26 Å and 1 Th at 3.92 Å", "Au": "3 Si at 2.44 Å and 6 Th at 3.26 Å", "Si1": "3 Si at 2.44 Å and 6 Th at 3.13 Å", "Si2": "3 Au at 2.44 Å and 6 Th at 3.26 Å", "Si3": "3 Si at 2.44 Å and 6 Th at 3.13 Å"}, "lowest_mixture_of_other_formulas": [{"formula": "Th3Au2Si4", "space_group": "C2/m", "share_of_atoms": 0.75, "formation_energy_eV_per_atom": -0.836, "structure_is_from": "Alexandria"}, {"formula": "ThSi2", "space_group": "P6/mmm", "share_of_atoms": 0.25, "formation_energy_eV_per_atom": -0.628, "structure_is_from": "the Materials Project"}], "energy_above_that_mixture_meV_per_atom": -20}, "notes_on_the_results": {"notes": ["The relaxed crystal is itself among the listed phases, one built by analogy with a form of Th₂CuSi₃.", "No lower state came from starting with parallel spins."]}, "run_times": {"relaxation_and_ground_state": ["The learned potential PET-MAD, first guess at the structure, which DFT may not use (6 atoms): 11 s on 4 vCPUs (AMD EPYC).", "Our DFT code, r²SCAN single point, 5 runs (6 atoms): from 5 s (108 k-points, spin-polarised) to 8 s (405 k-points, spin-polarised, light settings) on 4 vCPUs (AMD EPYC), summing to 31 s.", "Our DFT code, r²SCAN relaxation (6 atoms, 405 k-points, 5 steps): 7 s on 4 vCPUs (AMD EPYC).", "Our DFT code, r²SCAN single point with band energies (6 atoms, 405 k-points, bands at 158 k-points): 11 s on 4 vCPUs (AMD EPYC).", "Our DFT code, r²SCAN single point with density of states (6 atoms, 196 k-points, 1,568-point k-mesh for the density of states): 8 s on 4 vCPUs (AMD EPYC).", "Our DFT code, r²SCAN+SOC single point with density of states (6 atoms, 196 k-points, 1,568-point k-mesh for the density of states): 16 s on 16 vCPUs (Intel Xeon).", "Together these used 8.8 vCPU-minutes."]}}